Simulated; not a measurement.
{"formula": "InCl2F", "space_group": "Immm", "property": "refractive index and optical absorption", "method": {"name": "r²SCAN+rVV10 by independent particles, moved to HSE06's gap, without excitons, local fields, phonons or spin–orbit coupling", "program": "dft", "known_error": "In our tests on 54 crystals with direct gaps over 1.2 eV, it missed the refractive index measured below the gap by 3% on average, while Abbe numbers were about a quarter too high, and absorption near the edge was often only half the measured."}, "notes": ["Local fields would lower the index and the absorption most for light polarised perpendicular to its layers. In our tests on four layered semiconductors, that index less the one within the layers was 0.2 to 0.6 too high, so a large birefringence may be half the real one, and a small one many times too small or of the wrong sign.", "The onsets rest on HSE06's gap, which is too narrow in such halides, and leave out excitons, which lower a real edge and so take back part of that error. In our tests on five, that gap lay from 1.5 eV under the measured edge of absorption to 0.3 above it.", "The remaining notes are on the crystal's structure and ground state.", "The gap of a halide in r²SCAN+rVV10 is typically 25 to 35% too narrow, by our tests."], "structure": {"cell": {"a": 3.649, "b": 4.182, "c": 11.602}, "sites": [["In", "2a", 0, 0, 0], ["Cl", "4j", 0.5, 0, 0.1489], ["F", "2d", 0.5, 0, 0.5]], "relaxed_in": "r²SCAN+rVV10", "starting_structure": "a calculated one from the Alexandria database"}, "values": {"refractive_index_at_long_wavelengths": 1.75, "electronic_permittivity": 3.05, "refractive_index_at_589_nm": 1.77, "refractive_index_at_589_nm_by_polarisation": {"along a": 1.85, "along b": 1.66, "along c": 1.81}, "birefringence_at_long_wavelengths": 0.176, "birefringence_at_589_nm": 0.191, "abbe_number": 39, "onset_of_direct_absorption_at_1_per_μm_eV": 5.19, "onset_above_band_gap_eV": 0.42, "onset_of_direct_absorption_at_10_per_μm_eV": 5.79, "direct_absorption_at_589_nm_per_μm": 0, "efficiency_of_an_ideal_solar_cell_0.5_μm_thick_by_direct_absorption_percent": 0.0}, "ground_state": {"method": "r²SCAN+rVV10", "program": "dft", "energy_above_hull_meV_per_atom": 4, "magnetic_order": "none"}, "notes_on_the_results": {"notes": ["Every transition is moved up by 0.89 eV, which makes the least direct gap 5.04 eV, as in HSE06. The band gap in HSE06 is 4.77 eV, and without phonons nothing is absorbed between the two.", "The transition across r²SCAN+rVV10's least direct gap, at Γ, is allowed: its Kane energy 2|p|²/m is 1.01 eV, as a mean over polarisations (0.00 along a, 3.0 along b and 0.00 along c).", "Some polarisation reaches 1 per μm at 5.06 eV, and at 5.44 eV all of them do, a spread of 0.38 eV. By axis, it is first reached at 5.44 eV along a, 5.06 eV along b and 5.26 eV along c.", "Up to 12 eV, the mean ε₂, smoothed by 0.1 eV, has peaks of 2.5 at 7.2 eV, 2.4 at 8.3 eV, 4.5 at 10.3 eV and 4.0 at 11.4 eV."]}, "run_times": {"this_property": ["HSE06 single point with band energies (4 atoms, 64 k-points, bands at 5 k-points): 5 s on 16 vCPUs (AMD EPYC).", "r²SCAN+rVV10 single point with independent-particle optics (4 atoms, 200 k-points, 100-point k-mesh for the optics, 35 bands, k·p interpolation between the k-points): 19 s on 4 vCPUs (AMD EPYC).", "r²SCAN+rVV10 single point with independent-particle optics (4 atoms, 200 k-points, 1 k-point for the optics, 10 empty bands): 8 s on 4 vCPUs (AMD EPYC).", "Together these used 3.1 vCPU-minutes."]}}